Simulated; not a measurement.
{"formula": "In6WO12", "space_group": "R-3", "property": "core-level binding energy in X-ray photoemission", "of": {"line": "W 4f7/2"}, "method": {"name": "HSE06 without the valence electrons' spin–orbit coupling, with a core electron taken out of one atom in a supercell of 57 atoms, and the valence electrons relaxed (ΔSCF)", "program": "dft", "known_error": "In our tests without moments, this calculation in HSE06 put 15 measured lines of elements past Ti too low by 0.4 to 2.8 eV, so only differences between one element's crystals should be set against measurements."}, "notes": ["The hole leaves the supercell charged. The DFT code adds 0.48 eV for its periodic images, with the electrons' permittivity of 4.6 to 4.9 that it gives in r²SCAN.", "Counted from the valence band's top, an energy tells as much of that top as of the atom's charge, and a spectrum that is counted from the Fermi level would lie higher.", "The energies are the calculation's own, with no measured line to set their scale. In the supercell, the DFT code's search for a lower state of the electrons was off. Satellites, vibrations and surfaces are left out.", "The remaining notes are on the crystal's structure and ground state.", "The gap in r²SCAN is typically 20 to 30% too narrow, by our tests."], "values": {"binding_energy_from_the_valence_band_top_eV": 32.35, "counted_from": "the valence band's top"}, "structure": {"cell": {"a": 9.517, "c": 8.951}, "sites": [["In", "18f", 0.0331, 0.2492, 0.6442], ["W", "3a", 0, 0, 0], ["O", "18f", 0.0167, 0.1766, 0.8813], ["O", "18f", 0.0193, 0.2186, 0.3945]], "relaxed_in": "r²SCAN", "starting_structure": "a measured one from the Crystallography Open Database"}, "ground_state": {"method": "r²SCAN", "program": "dft", "energy_above_hull_meV_per_atom": 7, "magnetic_order": "none"}, "notes_on_the_results": {"notes": ["The same calculation in plain r²SCAN gives 33.26 eV. Part of that difference is the core's own, and alike in all of the element's crystals."]}, "run_times": {"this_property": ["HSE06 single point (19 atoms, 27 k-points): 13 s on 16 vCPUs (AMD EPYC).", "r²SCAN DFPT permittivity and Born charges with their ground state (19 atoms, 100 k-points, 100-point k-mesh for the density and further k-points of its own for the field's response): 53 s on 16 vCPUs (Intel Xeon).", "pydefect, image-charge correction: 2 s on 4 vCPUs (AMD EPYC).", "HSE06 ΔSCF core-level binding energy from a ground state and a spin-polarised core-hole run (57 atoms, 9 k-points): 7.7 min on 16 vCPUs (Intel Xeon).", "r²SCAN single point (19 atoms, 27 k-points): 7 s on 4 vCPUs (AMD EPYC).", "r²SCAN ΔSCF core-level binding energy from a ground state and a spin-polarised core-hole run (57 atoms, 9 k-points): 30 s on 16 vCPUs (AMD EPYC).", "Together these used 2.5 vCPU-hours."]}}